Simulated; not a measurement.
{"formula": "Ba4As2P", "space_group": "I-42d", "property": "Bader charges", "method": {"name": "r²SCAN+rVV10, with Bader's analysis of the density", "program": "our DFT code", "known_error": "In our tests on over 100 crystals, our DFT code's and VASP's mean charges of an element differed by 0.01 e in the median, and by about 0.3 e at most, in perchlorates, where our DFT code's match a calculation with all the electrons."}, "notes": ["A Bader charge is not an oxidation state: in a salt it's usually smaller, and in an alloy it also counts how the atoms share the space.", "Our own script averages the atoms' charges, and gives any maximum of the density on a bond between two like atoms of a non-metal or metalloid to those atoms.", "Electrons between the atoms, as in an electride, count as an atom's unless the density has a maximum there."], "caution": "The crystal's structure or ground state is in some doubt; see the notes after the results.", "values": {"mean_charges_e": {"Ba": 1.27, "As": -1.67, "P": -1.74}, "mean_basin_volumes_Å3": {"Ba": 28.6, "As": 42.1, "P": 40.1}}, "structure": {"cell": {"a": 9.837, "c": 9.874}, "sites": [["Ba", "16e", 0.07, 0.181, 0.3014], ["As", "8d", 0.376, 0.25, 0.125], ["P", "4a", 0, 0, 0]], "relaxed_in": "r²SCAN+rVV10", "starting_structure": "a calculated one from the Alexandria database"}, "ground_state": {"method": "r²SCAN+rVV10", "program": "our DFT code", "energy_above_hull_meV_per_atom": 53, "magnetic_order": "ferromagnetic", "kind_of_order_is_decided_in_this_method": false}, "notes_on_the_results": {"notes": ["The remaining notes are on the crystal's structure and ground state.", "DFT often gives a metal weak moments that the real one lacks, so this one's may not be real."]}, "run_times": {"this_property": ["Our DFT code, r²SCAN+rVV10 single point with Bader charges (14 atoms, 192 k-points, spin-polarised): 79 s on 16 vCPUs (AMD EPYC)."]}}